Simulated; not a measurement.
{"property": "formation energy and charge levels of a defect in a 2D semiconductor or insulator", "host": "monolayer WSe₂ (2H) under 2% biaxial tension", "formula": "WSe2", "defect": "an adatom of W", "symbol": "W_ad", "series": ["Adatoms on monolayer WSe₂ under 2% biaxial tension, with what is put in changing", "W_ad in monolayer WSe₂, with the biaxial strain changing"], "method": "Plane-wave PAW DFT in our DFT code, on a free-standing monolayer that repeats only in its plane, with no symmetry and no vibrations. r²SCAN+rVV10 made 129 rough relaxations in a cell of 48 sites at one k-point, from different sites, remade bonds, random moves and net spins, and from the lowest neutral shapes among 120 relaxations in the learned potential PET-MAD and in another. r²SCAN+rVV10 relaxed the lowest few at each charge in the main cell of 108 sites at Γ, and HSE06, which has no dispersion here, relaxed the lowest few of those, and each charge's shape at the next. r²SCAN+rVV10 also tried HSE06's lowest. rev-vdW-DF2 relaxed only r²SCAN+rVV10's lowest, or failing that HSE06's. Each of these three functionals has its own lattice, which is strained and held. Forces were brought under 0.025 eV/Å. The charges from −2 to +2 were tried. The screened hybrid is a single point on HSE06's structure. It is r²SCAN with a share of exact exchange that follows the sheet's calculated screening, from 6% at short range to 100% at long range. Spin–orbit coupling is only in the values that name it, which are single points with any moment along the normal. Each listed charge's lowest state in the main cell was tested by our DFT code's search for lower electronic states. A charged cell is corrected to a lone defect by our own form of the dielectric-slab correction (after Komsa and others, Phys. Rev. X 4, 031044), with r²SCAN+rVV10's static polarisabilities and the far atoms' potentials.", "lab_check_and_known_error": "This kind missed its lab check for levels, sites and ionisation energies, and passed it for the type of doping. The levels were measured by tunnelling in Mo and W dichalcogenides on substrates, while these sheets are free, and are themselves uncertain by 0.1 to 0.35 eV. With spin–orbit shifts added, HSE06's one-electron levels missed 21 measured depths by 0.30 eV on average (14% of the gap, against a mark of 10%), mostly by being shallower, and ordered 87% of clearly different pairs rightly. Its charge transition levels missed 12 by 0.29 eV (15%), the screened hybrid's by 0.27 (14%), and both ordered only 55% rightly. HSE06 had the measured type of doping in 24 of 26 cases, and the site, shape or spin in 10 of 14, some of them measured on thicker crystals, and two hosts' ionisation energies missed by 3% on average. Before doubtful measurements were set aside those were 25 of 29, 10 of 15 and, for three hosts, 6%. No formation energy was checked against a measurement. In r²SCAN+rVV10, and mostly in Mo and W dichalcogenides, a cell about twice as large moved formation energies and levels by 0.02 eV on average (under 1% of the mean energy or gap), though a shallow carrier's can move by 0.2. In that functional VASP repeated 49 formation energies to 0.02 eV on average (0.7% of their mean size), and 99 levels to under 0.01 eV (0.3% of the gap). In 59 cases from across this kind, a search with three times the starts found an HSE06 state that was over 0.1 eV lower (4% of a typical gap) at 10 of 195 charges, by up to 0.85 eV, though at none in a Mo or W dichalcogenide.", "definitions": "A defect counts as named while its guests stay near their sites and no other atom leaves its own by most of a bond. Other defects of the same atoms, such as swaps, weren't searched in full. Charge transition levels are thermodynamic, between the lowest shapes and spins found at each charge, and include the weakly screened energy of charging a sheet in vacuum. Of the band gaps, only the screened hybrid's and G₀W₀'s have that energy too, so a level just beyond another method's edge (a negative depth) can be inside a free sheet's gap. The screened hybrid's depths can be a few tenths of an eV too large, as its gap is mostly wider than G₀W₀'s and lacks spin–orbit coupling. A substrate or a dielectric would narrow the gap, and make donors and acceptors shallower. A carrier spreads over the cell if its mean weight on the outer half of the atoms is over 60% of that on all. A charge that is only such a carrier isn't counted, and a method that doesn't hold a charge has no value for its levels. A defect that is positive at mid-gap acts as a donor, and one that is negative as an acceptor, while a neutral one may still be a deep trap. There two charges are given where a level lies within 0.1 eV, and a neutral defect's spread carrier counts as given up. The screening length is 2π times the in-plane polarisability. One-electron levels are Kohn–Sham eigenvalues above that method's valence band, aligned by the far atoms with no charge correction. They're among the ten bands on either side of the last filled one, less those that spread over the cell. Without spin or spin–orbit coupling each holds two electrons. HSE06's solid reservoirs have r²SCAN+rVV10's cells, which are scaled to its own minimum unless they hold layers, chains or molecules. In a limit that is rich in one of the host's elements, the monolayer sets the other's, and no further compound is considered. A method in which the monolayer is unstable against its elements has no such limits. Heights count from the bent sheet, and nearest atoms are in Å from the defect's middle, with z along the normal. Moments are Hirshfeld's. A small v is a vacancy.", "notes": ["In HSE06 and r²SCAN+rVV10 neutral W_ad is metastable, since the same atoms are lower as another defect, which is described at the end. No barrier between them was calculated, and no other neutral value is of that form.", "In HSE06 the level to the charge +2 lies well inside the valence band, and isn't listed."], "host_values": {"lattice_constants_Å": {"HSE06": [3.353], "r²SCAN+rVV10": [3.365], "rev-vdW-DF2": [3.37]}, "bonds_in_HSE06_Å": {"W–Se": [2.54]}, "band_gap_eV": {"HSE06": 1.79, "screened hybrid": 2.29, "r²SCAN+rVV10": 1.46, "rev-vdW-DF2": 1.37, "r²SCAN+rVV10 with spin–orbit coupling": 1.17}, "valence_band_from_the_vacuum_eV": {"HSE06": -5.56, "screened hybrid": -5.84, "r²SCAN+rVV10": -5.44, "rev-vdW-DF2": -5.41, "r²SCAN+rVV10 with spin–orbit coupling": -5.17}, "static_screening_length_in_r²SCAN+rVV10_Å": 45.5, "formation_energy_eV_per_formula_unit": {"HSE06": -1.91, "r²SCAN+rVV10": -1.59, "rev-vdW-DF2": -1.45}}, "formation_energy_when_neutral_eV": {"caution": "Some of these results are doubtful; see the notes after them.", "from bcc W": {"HSE06": 6.0, "r²SCAN+rVV10": 5.93, "rev-vdW-DF2": 5.62}, "W-rich": {"HSE06": 6.0, "r²SCAN+rVV10": 5.93, "rev-vdW-DF2": 5.62}, "Se-rich": {"HSE06": 7.91, "r²SCAN+rVV10": 7.52, "rev-vdW-DF2": 7.07}, "notes_on_the_results": {"caution": ["At the charge 0 the same atoms were 1.9 eV lower as another defect, in HSE06, which isn't counted."]}}, "energy_released_as_the_free_neutral_atom_joins_the_sheet_eV": {"HSE06": 1.66, "r²SCAN+rVV10": 2.42, "rev-vdW-DF2": 3.11}, "charge_with_the_Fermi_level_at_mid_gap": {"HSE06": "0", "screened hybrid": "0", "r²SCAN+rVV10": "0", "rev-vdW-DF2": "0"}, "charges_stable_within_the_gap": {"HSE06": [1, 0, -1], "screened hybrid": [1, 0, -1]}, "charge_transition_levels": [{"transition": "(+1/0)", "caution": "Some of these results are doubtful; see the notes after them.", "from_the_vacuum_eV": {"HSE06": -5.16, "screened hybrid": -5.17, "r²SCAN+rVV10": -5.19, "rev-vdW-DF2": -5.24, "r²SCAN+rVV10 with spin–orbit coupling": -5.19}, "above_the_valence_band_eV": {"HSE06": 0.4, "screened hybrid": 0.68, "r²SCAN+rVV10": 0.25, "rev-vdW-DF2": 0.16, "r²SCAN+rVV10 with spin–orbit coupling": -0.02}, "below_the_conduction_band_eV": {"HSE06": 1.39, "screened hybrid": 1.61, "r²SCAN+rVV10": 1.21, "rev-vdW-DF2": 1.2, "r²SCAN+rVV10 with spin–orbit coupling": 1.19}, "notes_on_the_results": {"caution": ["At the charge +1 the same atoms were 1.4 eV lower as another defect, in HSE06, which isn't counted. At the charge 0 the same atoms were 1.9 eV lower as another defect, in HSE06, which isn't counted."]}}, {"transition": "(0/-1)", "caution": "Some of these results are doubtful; see the notes after them.", "from_the_vacuum_eV": {"HSE06": -4.09, "screened hybrid": -4.1, "r²SCAN+rVV10": -4.13, "rev-vdW-DF2": -4.14, "r²SCAN+rVV10 with spin–orbit coupling": -4.11}, "above_the_valence_band_eV": {"HSE06": 1.47, "screened hybrid": 1.74, "r²SCAN+rVV10": 1.31, "rev-vdW-DF2": 1.27, "r²SCAN+rVV10 with spin–orbit coupling": 1.06}, "below_the_conduction_band_eV": {"HSE06": 0.32, "screened hybrid": 0.54, "r²SCAN+rVV10": 0.14, "rev-vdW-DF2": 0.1, "r²SCAN+rVV10 with spin–orbit coupling": 0.1}, "notes_on_the_results": {"caution": ["At the charge 0 the same atoms were 1.9 eV lower as another defect, in HSE06, which isn't counted. At the charge -1 the same atoms were 0.2 eV lower as another defect, in HSE06, which isn't counted."]}}, {"transition": "(-1/-2)", "caution": "Some of these results are doubtful; see the notes after them.", "from_the_vacuum_eV": {"HSE06": -3.52, "screened hybrid": -3.49, "r²SCAN+rVV10": -3.51, "rev-vdW-DF2": -3.53, "r²SCAN+rVV10 with spin–orbit coupling": -3.49}, "above_the_valence_band_eV": {"HSE06": 2.04, "screened hybrid": 2.36, "r²SCAN+rVV10": 1.93, "rev-vdW-DF2": 1.87, "r²SCAN+rVV10 with spin–orbit coupling": 1.68}, "below_the_conduction_band_eV": {"HSE06": -0.25, "screened hybrid": -0.07, "r²SCAN+rVV10": -0.47, "rev-vdW-DF2": -0.51, "r²SCAN+rVV10 with spin–orbit coupling": -0.51}, "notes_on_the_results": {"caution": ["At the charge -1 the same atoms were 0.2 eV lower as another defect, in HSE06, which isn't counted. At the charge -2 the same atoms were 1.6 eV lower as another defect, in r²SCAN+rVV10's rough search, though against the neutral state the counted one then gained most of that in the main cell."]}}], "agreement_of_the_methods": "HSE06, r²SCAN+rVV10 and rev-vdW-DF2 agree on the sign of the formation energy from the elements, and span 0.38 eV, or 6% of the largest. HSE06, screened hybrid, r²SCAN+rVV10 and rev-vdW-DF2 agree on its charge at mid-gap. From the vacuum, the 4 functionals' (+1/0) levels span 0.08 eV, or 4% of HSE06's gap. From the vacuum, the 4 functionals' (0/-1) levels span 0.05 eV, or 3% of HSE06's gap. From the vacuum, the 4 functionals' (-1/-2) levels span 0.04 eV, or 2% of HSE06's gap.", "states": [{"charge": 1, "method": "HSE06", "net_spin_μB": 1, "structure": "One W lies 0.02 Å beyond the sheet's outer plane of atoms, in a hollow, with 3 W at 2.35 and 2.97 (×2) Å and 4 Se at 2.41 (×2), 2.67 and 2.71 Å. Of the host's atoms, these have drawn apart: Se–W from 2.54 to 3.65 Å (×2).", "largest_moments_μB": ["W 0.45", "W 0.18", "W 0.18"], "Bader_charges_e": ["W +0.72"], "one_electron_levels_in_the_gap_eV": {"HSE06": ["0.10: up, filled, 64% on W, 36% on Se", "1.32: up, empty, 73% on W, 27% on Se", "1.51: up, empty, 71% on W, 29% on Se", "1.11: down, empty, 69% on W, 31% on Se", "1.47: down, empty, 74% on W, 26% on Se", "1.62: down, empty, 71% on W, 29% on Se"], "r²SCAN+rVV10 with spin–orbit coupling": ["0.43: empty", "0.72: empty", "0.83: empty", "0.95: empty", "1.02: empty"]}, "charge_correction_eV": 0.74, "nearest_atoms": ["W 0.00 0.00 1.68", "W 0.91 -0.52 -0.42", "Se -1.24 -2.02 2.12", "Se 1.13 2.08 2.12", "Se -2.31 1.33 1.86", "Se 2.34 -1.35 1.52", "W -0.63 2.51 0.21", "W -2.49 -0.71 0.21", "Se -0.94 -1.61 -1.63", "Se 0.93 1.62 -1.63"]}, {"charge": 0, "method": "HSE06", "net_spin_μB": 0, "structure": "One W lies 1.53 Å from the sheet's middle plane, in a hollow, with 3 W at 2.34 and 2.92 (×2) Å and 4 Se at 2.42 (×2), 2.65 and 2.73 Å. Of the host's atoms, these have drawn apart: Se–W from 2.54 to 3.68 Å and Se–W from 2.54 to 3.69 Å. The sheet bends by 0.2 Å across the cell.", "Bader_charges_e": ["W +0.68"], "one_electron_levels_in_the_gap_eV": {"HSE06": ["0.11: filled, 63% on W, 37% on Se", "0.36: filled, 68% on W, 32% on Se", "1.48: empty, 71% on W, 29% on Se"], "r²SCAN+rVV10 with spin–orbit coupling": ["0.19 (×2): filled", "0.87 (×2): empty"]}, "nearest_atoms": ["W 0.00 0.00 1.56", "W 1.00 -0.57 -0.48", "Se -1.22 -2.02 2.09", "Se 1.14 2.07 2.10", "Se -2.28 1.32 1.87", "Se 2.36 -1.37 1.49", "W -0.59 2.55 0.26", "W -2.51 -0.77 0.27", "Se -0.92 -1.62 -1.61", "Se 0.95 1.62 -1.62", "Se -2.27 1.30 -1.31"], "next_states_found": [{"higher_by_eV": {"HSE06": 0.25}, "net_spin_μB": 2, "structure": "One W lies 1.61 Å from the sheet's middle plane, in a hollow, with 3 W at 2.31 and 3.04 (×2) Å and 4 Se at 2.40 (×2), 2.72 and 2.78 Å. Of the host's atoms, these have drawn apart: Se–W from 2.54 to 3.67 Å (×2)."}]}, {"charge": -1, "method": "HSE06", "net_spin_μB": 1, "structure": "One W lies 1.39 Å from the sheet's middle plane, in a hollow, with 3 W at 2.30 and 2.88 (×2) Å and 4 Se at 2.42 (×2), 2.68 and 2.91 Å. Of the host's atoms, these have drawn apart: Se–W from 2.54 to 3.71 Å (×2). The sheet bends by 0.2 Å across the cell.", "largest_moments_μB": ["W 0.20", "W 0.20", "W 0.19", "W 0.13", "W 0.06", "W 0.05"], "Bader_charges_e": ["W +0.70"], "one_electron_levels_in_the_gap_eV": {"HSE06": ["0.24: up, filled, 56% on W, 44% on Se", "0.31: up, filled, 66% on W, 34% on Se", "0.75: up, filled, 68% on W, 32% on Se", "0.35: down, filled, 57% on W, 43% on Se", "0.42: down, filled, 66% on W, 34% on Se", "1.48: down, empty, 70% on W, 30% on Se"], "r²SCAN+rVV10 with spin–orbit coupling": ["0.10: filled", "0.14: filled", "0.18: filled", "0.26: filled", "0.59: filled", "0.90: empty"]}, "charge_correction_eV": 0.71, "nearest_atoms": ["W 0.00 0.00 1.43", "W -1.17 -0.67 -0.44", "Se -1.15 2.02 2.11", "Se 1.18 -2.01 2.11", "Se 2.29 1.32 1.86", "W 2.52 -0.77 0.28", "W 0.59 2.57 0.28", "Se -2.52 -1.45 1.52", "Se 0.86 -1.61 -1.55", "Se -0.97 1.55 -1.55", "Se 2.24 1.29 -1.31", "W 0.78 -3.57 0.07", "W -2.70 2.46 0.06"], "next_states_found": [{"higher_by_eV": {"HSE06": 0.52}, "net_spin_μB": 3, "structure": "One W lies 0.03 Å beyond the sheet's outer plane of atoms, in a hollow, with 3 W at 2.33 and 3.03 (×2) Å and 4 Se at 2.39 (×2), 2.72 and 2.96 Å. Of the host's atoms, these have drawn apart: Se–W from 2.54 to 3.63 Å (×2)."}]}, {"charge": -2, "method": "HSE06", "net_spin_μB": 0, "structure": "One W lies 1.18 Å from the sheet's middle plane, in a hollow, with 5 W at 2.27, 2.79 (×2) and 3.81 (×2) Å and 6 Se at 2.44 (×2), 2.73, 3.20 and 3.23 (×2) Å. Of the host's atoms, these have drawn apart: Se–W from 2.54 to 3.72 Å (×2). The sheet bends by 0.2 Å across the cell.", "Bader_charges_e": ["W +0.77"], "one_electron_levels_in_the_gap_eV": {"HSE06": ["0.01: filled, 67% on W, 33% on Se", "0.09: filled, 69% on W, 31% on Se", "0.26: filled, 66% on W, 34% on Se", "0.44: filled, 68% on W, 32% on Se", "0.51: filled, 61% on W, 39% on Se", "0.73: filled, 64% on W, 36% on Se"], "r²SCAN+rVV10 with spin–orbit coupling": ["0.08 (×2): filled", "0.27 (×2): filled", "0.38 (×2): filled", "0.56 (×2): filled"]}, "charge_correction_eV": 2.88, "nearest_atoms": ["W 0.00 0.00 1.24", "W -1.37 -0.79 -0.38", "Se -1.17 1.94 2.14", "Se 1.10 -1.98 2.14", "Se 2.30 1.33 1.85", "W 2.51 -0.77 0.29", "W 0.59 2.56 0.29", "Se -2.76 -1.59 1.51", "Se 0.76 -1.60 -1.46", "Se -1.01 1.46 -1.46", "Se 2.22 1.28 -1.31", "W 0.70 -3.57 0.11", "W -2.74 2.39 0.11"]}], "lowest_neutral_shapes_of_the_search": [{"method": "r²SCAN+rVV10, roughly, in the small cell", "above_the_lowest_eV": 0.0, "net_spin_μB": 0, "structure": "One W lies 1.52 Å from the sheet's middle plane, in a hollow, with 3 W at 2.34, 2.88 and 2.93 Å and 4 Se at 2.41 (×2), 2.66 and 2.74 Å. Of the host's atoms, these have drawn apart: Se–W from 2.54 to 3.69 Å and Se–W from 2.54 to 3.73 Å."}, {"method": "r²SCAN+rVV10, roughly, in the small cell", "above_the_lowest_eV": 1.05, "net_spin_μB": 6, "structure": "One W lies 1.58 Å beyond the sheet's outer plane of atoms, in line with a site of W along the normal, with 3 Se at 2.56 Å and 1 W at 3.16 Å."}, {"method": "r²SCAN+rVV10, roughly, in the small cell", "above_the_lowest_eV": 1.11, "net_spin_μB": 4, "structure": "One W lies 0.61 Å beyond the sheet's outer plane of atoms, in a hollow, with 3 Se at 2.34 and 2.48 (×2) Å and 3 W at 2.48 and 3.75 (×2) Å. Of the host's atoms, these have drawn apart: Se–W from 2.54 to 3.88 Å."}, {"method": "r²SCAN+rVV10, roughly, in the small cell", "above_the_lowest_eV": 1.31, "net_spin_μB": 6, "structure": "One W lies 1.92 Å beyond the sheet's outer plane of atoms, in a hollow, with 3 Se at 2.72 Å."}], "the_same_neutral_atoms_as_another_defect": {"lower_by_eV": {"HSE06": 1.85, "r²SCAN+rVV10": 1.89}, "method": "HSE06", "net_spin_μB": 0, "structure": "One Se lies 1.97 Å outwards from a site of Se, with 1 W at 2.28 Å. From it, that site's other neighbours are 3 W at 4.25 Å. One W lies 0.31 Å inwards from a site of Se, with 2 Se at 2.28 and 2.75 Å and 3 W at 2.57 Å."}, "run_times": ["r²SCAN+rVV10 single point in our DFT code (48 atoms): 22 s on 4 vCPUs (AMD EPYC).", "r²SCAN+rVV10 rough relaxations of the search, up to eight in turn, in our DFT code, 22 runs (49 atoms): 138 to 7,218 s each on 4 vCPUs (AMD EPYC, Intel Xeon).", "relaxations with a learned potential, and not DFT (49 atoms): 11 s on one shared H100.", "relaxations with the learned potential PET-MAD, and not DFT (49 atoms): 144 s on 16 vCPUs (AMD EPYC).", "r²SCAN+rVV10 single point in our DFT code, 7 runs (108 to 109 atoms): 34 to 358 s each on 16 vCPUs (AMD EPYC, Intel Xeon).", "r²SCAN+rVV10 relaxation in our DFT code, 11 runs (109 atoms): 58 to 1,457 s each on 16 vCPUs (AMD EPYC, AMD EPYC 9755, Intel Xeon).", "HSE06 single point in our DFT code (108 atoms): 14 s on one H200.", "HSE06 relaxation in our DFT code, 20 runs (109 atoms): 13 to 72 s each on one H100.", "r²SCAN+rVV10 search for a lower electronic state in our DFT code, 6 runs (109 atoms): 293 to 775 s each on 16 vCPUs (AMD EPYC, Intel Xeon).", "HSE06 search for a lower electronic state in our DFT code, 6 runs (109 atoms): 51 to 80 s each on one H100.", "screened hybrid single point in our DFT code (108 atoms): 32 s on one H200.", "screened hybrid single point with a search for a lower electronic state in our DFT code, 5 runs (109 atoms): 49 to 134 s each on one H100.", "rev-vdW-DF2 single point in our DFT code (108 atoms): 33 s on 16 vCPUs (AMD EPYC).", "rev-vdW-DF2 relaxation with a search for a lower electronic state in our DFT code, 5 runs (109 atoms): 110 to 424 s each on 16 vCPUs (AMD EPYC, Intel Xeon).", "r²SCAN+rVV10 spin–orbit single point in our DFT code (108 atoms): 16 s on one H200.", "r²SCAN+rVV10 spin–orbit single point with a search for a lower electronic state in our DFT code, 5 runs (109 atoms): 24 to 46 s each on one H100."]}